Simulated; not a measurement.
{"formula": "Ag2CdSiTe2Se2", "space_group": "C2", "property": "point defect", "of": {"defect": "Li on Cd's site"}, "method": {"name": "HSE06 supercell at one k-point, with the atoms held where r²SCAN+rVV10 left them after a search in PBEsol, and corrected for its size", "program": "VASP 6.6.1, with our DFT code for the band gap and the permittivities, and pydefect 0.10.1 for the correction"}, "notes": ["Charges from +1 to −1 were calculated, in a supercell of 48 atoms whose images lie 11.4 Å apart. There, at one mean-value k-point, away from Γ, VASP relaxed eight defect structures with PBEsol, and then, with r²SCAN+rVV10, the best at each charge that the defect held. A relaxation stops, often at its first step in the second functional, once it is predicted to gain under 4 meV more in the first or 8 meV in the second, and that gain is counted. One that runs out of steps may have up to 50 meV left. The size correction (after Kumagai and Oba) uses a static permittivity of 10.2 to 11.5 by axis.", "Only the nearest neighbours are listed, so longer bonds may be left out.", "The remaining notes are on the crystal's structure and ground state.", "r²SCAN+rVV10 puts Cu's and Ag's filled d levels too high, so such a compound's gap is typically 0.6 to 1.1 eV too narrow, and can close.", "With spin–orbit coupling a gap in r²SCAN+rVV10 is usually too narrow, so it needn't be nearer the real one than the gap without."], "caution": "Some of these results are doubtful; see the notes after them.", "structure": {"cell": {"a": 13.541, "b": 6.044, "c": 6.004, "beta": 114.75}, "sites": [["Ag", "4c", 0.2487, 0, 0.2842], ["Cd", "2a", 0, 0.533, 0], ["Si", "2b", 0, 0.051, 0.5], ["Te", "4c", 0.1277, 0.8039, 0.8387], ["Se", "4c", 0.1102, 0.253, 0.3738]], "relaxed_in": "r²SCAN+rVV10", "starting_structure": "a calculated one from the Open Quantum Materials Database"}, "values": {"host_band_gap_eV": 1.33, "stable_charges": [0, -1], "transition_levels": [{"charges": "0/-1", "above_valence_band_eV": null, "below_conduction_band_eV": null}]}, "ground_state": {"method": "r²SCAN+rVV10", "program": "our DFT code", "energy_above_hull_meV_per_atom": 60, "magnetic_order": "none"}, "notes_on_the_results": {"notes": ["VASP then ran HSE06 on two of the defect's structures and on the perfect cell, with the atoms held. Those are the states that were stable in r²SCAN or might become so, and the hybrid hasn't tested any other charge. The valence-band top is the perfect cell's highest level, moved by r²SCAN's step from its k-point to the true top, and the gap of 1.3 eV is HSE06's by our DFT code. These values leave out spin–orbit coupling, which narrows the ground state's gap by 0.11 eV.", "A carrier is widely spread in the hybrid. In so small a cell its exchange with itself and the size correction then make its level too deep, so that isn't settled. In our tests such acceptors came out 0.15 to 0.35 eV deeper than measured.", "As the Fermi level rises through the gap, the defect's charge goes from 0 to −1. (0/−1) isn't settled, and came out 0.15 eV above the valence-band top and 1.18 eV below the conduction-band bottom. No positive state was found to be stable in the gap.", "Counting from the valence-band top, the study from r²SCAN+rVV10's energies, in the same gap, has (0/−1) shallow, about 0.069 eV from the valence-band top by a hydrogen-like model.", "At a charge of −1, it has 2 Se at 2.60 Å and 2 Te at 2.80 Å, where Cd had 2 Se at 2.71 Å and 2 Te at 2.83 Å. At a charge of 0, with one unpaired electron and 36% of the atoms' spin on six Te, it has 2 Se at 2.60 Å and 2 Te at 2.81 Å, where Cd had 2 Se at 2.71 Å and 2 Te at 2.83 Å.", "At a charge of 0 a carrier has a wide orbital, which in so small a cell gains up to 0.10 eV too much by exchange with itself, so it may be bound that much less."], "on_the_method": {"known_error": "Only two deep acceptors' levels were checked, which were 0.06 and 0.13 eV deeper than measured."}}, "run_times": {"this_property": ["Our DFT code, r²SCAN single point, 2 runs (8 atoms): 10 s (48 k-points) and 22 s (200 k-points) on 4 vCPUs.", "Our DFT code, r²SCAN single point with band energies, 3 runs (8 atoms, 96 k-points): from 16 s (bands at 17 k-points) to 44 s (bands at 180 k-points) on 4 vCPUs, summing to 96 s.", "Our DFT code, HSE06 single point with band energies (8 atoms, 75 k-points, bands at 2 k-points): 2.4 min on 16 vCPUs (AMD EPYC).", "Our DFT code, HSE06 single point (8 atoms, 75 k-points): 1.8 min on 16 vCPUs (AMD EPYC).", "Our DFT code, r²SCAN single point with band energies (8 atoms, 100 k-points, bands at 4 k-points): 16 s on 4 vCPUs (AMD EPYC).", "Our DFT code, r²SCAN DFPT Γ-point phonons, permittivity and Born charges with their ground state (8 atoms, 96 k-points, 648-point k-mesh for the density and further k-points of its own for the field's response): 3.2 min on 16 vCPUs (AMD EPYC).", "pydefect, finite-size charge corrections, 8 runs: 1 to 2 s each on 4 vCPUs, summing to 15 s.", "Its runs, timed or not, include those on the perfect crystal, and the semilocal search for the defect's structures."]}}